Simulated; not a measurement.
{"formula": "La2Zn2O5", "space_group": "Pnma", "property": "point defect", "of": {"defect": "Co on Zn's site", "site": ["Zn", "4a", 0, 0, 0]}, "method": {"name": "r²SCAN supercell at one k-point, searched from several starting structures in PBEsol, corrected for its size, and set against HSE06's band edges", "program": "VASP 6.6.1, with our DFT code for the band edges and the permittivity, and pydefect 0.10.1 for the correction", "known_error": "Twenty-nine levels of Ti to Cu, nearly all in tetrahedral semiconductors, were 0.2 eV from measured ones on average, but both in gaps of over 3.5 eV were 0.8 too high; formation energies were 0.5 eV off for Schottky and Frenkel pairs, nearly all in halides, and a like calculation of neutral oxygen vacancies was 0.8 eV off."}, "notes": ["Only the nearest neighbours are listed, so longer bonds may be left out.", "The remaining notes are on the crystal's structure and ground state.", "The gap of an oxide of Zn, Cd, In or tetravalent Sn in r²SCAN is often half the real one."], "caution": "Some of these results are doubtful; see the notes after them.", "values": {"stable_charges": null, "transition_levels": null, "formation_energy_with_fermi_level_at_valence_band_top_eV": null, "formation_energy_with_fermi_level_in_mid_gap_eV": null}, "structure": {"cell": {"a": 5.545, "b": 15.868, "c": 5.682}, "sites": [["La", "8d", 0.0288, 0.1133, 0.4882], ["Zn", "4a", 0, 0, 0], ["Zn", "4c", 0.0439, 0.25, 0.9487], ["O", "4c", 0.399, 0.25, 0.8775], ["O", "8d", 0.0353, 0.6415, 0.9189], ["O", "8d", 0.2143, 0.5174, 0.2878]], "relaxed_in": "r²SCAN", "starting_structure": "a calculated one from the Alexandria database"}, "ground_state": {"method": "r²SCAN", "program": "our DFT code", "energy_above_hull_meV_per_atom": 52, "magnetic_order": "none"}, "notes_on_the_results": {"notes": ["Charges from +3 to −1 were calculated, in a supercell of 144 atoms whose images lie 11.4 Å apart. There, at one mean-value k-point, away from Γ, VASP relaxed 32 defect structures with PBEsol, and then, with r²SCAN, the best at each charge that the defect held. A relaxation stops, often at its first step in the second functional, once it is predicted to gain under 4 meV more in the first or 8 meV in the second, and that gain is counted. One that runs out of steps may have up to 50 meV left. The size correction (after Kumagai and Oba) uses a static permittivity of 23 to 27 by axis. Of two sites it is on the one that is lowest at a charge of +1, by 2.22 eV in PBEsol. Its other charges were started only there, and on another site its levels may differ.", "The band edges are HSE06's, by our DFT code, 3.4 eV apart. Aligned by the mean electrostatic potential, HSE06's valence-band top lies 0.85 eV below r²SCAN's, and its conduction-band bottom 0.28 eV above r²SCAN's, whose gap is 2.26 eV with the supercell's settings. Unless it is said below, a deep level stays put while those edges move, so its depth changes by that edge's shift.", "The defect's levels aren't settled, since at a charge of +1 and 0 a run didn't finish or didn't settle.", "The study goes on without counting those runs of the defect, so none of the numbers below is settled. As the Fermi level rises through the gap, the defect's charge goes from +1 to 0, then −1. (+1/0) lies 1.22 eV above the valence-band top and 2.17 eV below the conduction-band bottom. (0/−1) lies 2.86 eV above the valence-band top and 0.54 eV below the conduction-band bottom.", "At a charge of +1, with two unpaired electrons and 89% of the atoms' spin on one Co, it has 6 O at 1.90 to 2.30 Å, where Zn had 6 O at 2.01 to 2.30 Å. At a charge of 0, with three unpaired electrons and 87% of the atoms' spin on one Co, it has 6 O at 2.01 to 2.29 Å, where Zn had 6 O at 2.01 to 2.30 Å. At a charge of −1, with two unpaired electrons and 90% of the atoms' spin on one Co, it has 6 O at 2.08 to 2.33 Å, where Zn had 6 O at 2.01 to 2.30 Å.", "Formation energy, not settled: −0.18 eV with the Fermi level in mid-gap (−1.41 eV at the valence-band top and −0.72 eV at the conduction-band bottom), under the conditions of growth that favour the defect most, with chemical potentials, counted from the elements at 0 K, of 0.00 eV for Co and −0.86 eV for Zn, in equilibrium with elemental Co, solid ZnO from the Materials Project and solid ZnCo₂O₄ from the Materials Project. Where the energy is below zero, the defect would form until it had moved the Fermi level. These energies put the crystal 52 meV per atom above its competing phases of other formulas, so it is taken as level with them, which narrows the chemical potentials' range or fixes them.", "At a charge of +1 the defect can capture an electron from the conduction-band bottom, which frees 2.17 eV. Its luminescence isn't settled, since its levels aren't, so these numbers are only for information. The atoms then move, by 2.9 amu^½ Å in mass-weighted distance, and give 0.95 eV to phonons, so the emission peaks at 1.22 eV. Of that relaxation, 0.28 eV is the correction for the cell's size, mostly for the ions' polarisation beyond it. The motion and its forces are only those within the cell. By the forces that set off that motion, the phonons' mean energy is 66 meV, and so the Huang–Rhys factor is 14. That makes the band 0.59 eV wide at half its height in the cold, and 0.64 eV at 300 K. The two states' parabolas cross 0.39 eV up, which is the classical barrier to capture without light. Any error in HSE06's gap passes into these energies.", "At a charge of +3, +2, +1 and 0 at least one starting structure didn't settle, or rearranged the whole cell, and is left out. Where Co has a partly filled d or f shell, its levels are less sure, since r²SCAN misplaces such a shell. The spin isn't settled, since with no unpaired electrons the charge of +1 lies only about 0.03 eV higher than with two."]}, "run_times": {"this_property": ["Our DFT code, r²SCAN single point (36 atoms, 18 k-points): 64 s on 4 vCPUs (AMD EPYC 7R43).", "Our DFT code, HSE06 single point (36 atoms, 18 k-points): 6.5 min on 16 vCPUs (AMD EPYC).", "Our DFT code, r²SCAN single point with band energies (36 atoms, 36 k-points, bands at 4 k-points): 33 s on 4 vCPUs (Intel Xeon 6975P-C).", "Our DFT code, r²SCAN DFPT Γ-point phonons, permittivity and Born charges with their ground state (36 atoms, 32 k-points, further k-points of its own for the field's response): 10 s on one H100 GPU.", "pydefect, finite-size charge corrections, 29 runs: 2 to 5 s each on 4 vCPUs, summing to 78 s.", "Its runs, timed or not, include those on the perfect crystal, and any on an element, but not those behind its hull of competing phases."]}}